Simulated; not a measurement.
{"formula": "Tl3InNp2S6", "space_group": "C2/m", "property": "Mössbauer parameters", "of": {"nucleus": "237Np"}, "method": {"name": "r²SCAN+rVV10", "program": "dft", "known_error": "In our tests its isomer shifts missed 6 measured ones by 6 mm/s on average, of a range of 92."}, "notes": ["The parameters are for atoms at rest. They are calculated with harder PAW data than usual. Velocities are for the γ ray of 59.54 keV. The coupling is eQVzz, for the ground level's tabulated quadrupole moment Q of +3886 mb (Stone, IAEA, INDC(NDS)-0833, 2021).", "The isomer shift is against NpAl₂, from the density at the nucleus by a straight line that is fitted to the measured shifts of 6 sites. So few sites, of which only one is in a metal, make the known error itself unsure. The one of Np(VI) was missed by 16 mm/s when it was left out of the fit. We haven't compared this nucleus's calculated couplings with measured ones.", "Spin–orbit coupling is left out, which can move the gradients at and beside Tl, In and Np. In our tests it moved some heavy elements' by next to nothing, and Bi's in Bi₂Se₃ by over half.", "The gradients are those of the magnetic state, whose order, uneven filling of the orbitals or slight distortion can give a site a gradient or an asymmetry that the structure's symmetry forbids.", "The remaining notes are on the crystal's structure and ground state.", "A partly filled 5f shell has several states in r²SCAN, and a calculation can end in one that is up to 0.1 eV per atom above the lowest, with another gap and another ranking of the magnetic orders.", "The ground state's moments on neptunium are the spins alone, without the orbital moments that spin–orbit coupling brings. The real moments on neptunium, and their order, may be quite different, or they may vanish.", "r²SCAN puts the filled 5f levels of neptunium too high and the empty ones too low, which can close a gap, and then makes its magnetic order unreliable.", "r²SCAN+rVV10 can give a metal moments that are too large, or that the real one lacks, and can choose the wrong order."], "caution": "The crystal's structure or ground state is in some doubt; see the notes after the results.", "structure": {"cell": {"a": 7.017, "b": 12.13, "c": 7.758, "beta": 107.63}, "sites": [["Tl", "2a", 0, 0, 0], ["Tl", "4g", 0, 0.3295, 0], ["In", "2d", 0, 0.5, 0.5], ["Np", "4h", 0, 0.1659, 0.5], ["S", "4i", 0.2481, 0, 0.7049], ["S", "8j", 0.2751, 0.159, 0.3027]], "relaxed_in": "r²SCAN+rVV10", "starting_structure": "a calculated one from the Alexandria database"}, "values": {"sites": {"Np": {"isomer_shift_mm_per_s": 20, "quadrupole_coupling_mm_per_s": null}}}, "ground_state": {"method": "r²SCAN+rVV10", "program": "dft", "energy_above_hull_meV_per_atom": 45, "magnetic_order": "ferromagnetic", "kind_of_order_is_decided_in_this_method": false}, "notes_on_the_results": {"notes": ["At Np the calculation gives a quadrupole coupling eQVzz of +30.55 mm/s, from Vzz = +15.6 at 56° to its shortest bond (to S) and η = 0.37, with Vzz in 10²¹ V/m².", "No quadrupole coupling is given as a value, since the f shell may be partly filled, and this calculation can't be relied on for which of its orbitals are filled.", "No hyperfine field is given, since at Np it usually comes mostly from the 5f electrons' orbital moment, which needs spin–orbit coupling.", "The remaining notes are on the crystal's structure and ground state.", "The magnetic order is undecided, since the lowest states are too close to rank with confidence.", "The gap depends on the order: in r²SCAN+rVV10 and on the same k-points, another state, with opposed spins and no net moment, has a gap that is 0.07 eV wider.", "The ground state's bands, in r²SCAN+rVV10, touch or overlap only slightly, and that functional can close a real gap.", "Spin–orbit coupling takes the ground state's density of states at the Fermi level from 0.03 to 0.20 per eV per atom."]}, "run_times": {"this_property": ["r²SCAN+rVV10 single point with electric field gradients (12 atoms, 294 k-points, spin-polarised, 800 eV cutoff): 5.0 min on 16 vCPUs (Intel Xeon)."]}}